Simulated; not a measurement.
{"formula": "Ti2AlC", "space_group": "P6_3/mmc", "property": "vacancy", "of": {"defect": "Ti vacancy", "ends_as": "Al on Ti's site beside a vacancy of Al", "charge": 0}, "method": {"name": "r²SCAN supercell, relaxed in a fixed cell", "program": "dft", "known_error": "In 25 pure metals the vacancy's energy was 0.3 eV from the measured one on average and up to 1.1 eV off; no alloy or metallic compound was checked, and of magnetic compounds only two oxides, whose O vacancies were 0.3 and 0.9 eV too high."}, "notes": ["Those differ slightly, which adds to the error of any difference between the runs, and can by itself fail a check.", "It is in a supercell of 96 atoms that repeats every 10.6 Å.", "In the compound the chemical potential of Ti is at most its element's, and wherever it is lower, the vacancy costs less by as much."], "caution": "Some of these results are doubtful; see the notes after them.", "structure": {"cell": {"a": 3.055, "c": 13.717}, "sites": [["Ti", "4f", "1/3", "2/3", 0.5834], ["Al", "2c", "1/3", "2/3", 0.25], ["C", "2a", 0, 0, 0]], "relaxed_in": "r²SCAN", "starting_structure": "a calculated one from the Materials Project"}, "values": {"formation_energy_with_its_atom_put_in_its_element_eV": 4.55, "the_same_with_no_atom_moved_eV": 5.8, "element_as": "ω-Ti (space group P6/mmm, lower in r²SCAN than its usual form)", "change_of_net_moment_muB": 0.0}, "ground_state": {"method": "r²SCAN", "program": "dft", "energy_above_hull_meV_per_atom": 0, "magnetic_order": "none"}, "notes_on_the_results": {"notes": ["The energy with no atom moved is rough, since it adds the gain by relaxing as found on the relaxation's coarser k-points.", "Relaxing moves the nearest atoms: 3 C by under 0.01 Å on average. One Al atom moves into the empty site and leaves its own, so the defect is an antisite beside a vacancy of Al. The distances that shorten by 0.4 Å or more, to under 3.6 Å, are 2 Al–Ti from 5.50 to 2.82 Å, 1 Al–Ti from 4.57 to 2.88 Å, 1 Al–C from 4.92 to 2.03 Å, 2 Al–Ti from 5.20 to 2.96 Å, 2 Al–C from 3.86 to 2.11 Å and 2 Al–Ti from 4.20 to 3.05 Å.", "The final run's finer k-points lowered the vacancy's energy by 0.10 eV, which is included. A learned potential (PET-OMat) gave DFT its first guess, and found no other low minimum by pushing the atoms around this vacancy. The potential also relaxed nearby atoms of other elements into the empty site. Only its lowest result was a further starting structure for DFT, with one Al moved in from 2.9 Å away. That led to the lowest form. A form with the site still empty could persist behind a barrier, which wasn't calculated. Such a search can miss a still lower form. Also relaxed: the same site from its first guess, 0.95 eV higher (its largest move is C's 0.10 Å)."]}, "run_times": {"this_property": ["The learned potential PET-OMat, relaxations of a supercell with a vacancy (95 atoms, 1 defect position): 41 s on 16 vCPUs (AMD EPYC).", "r²SCAN relaxation in a fixed cell (95 atoms, 18 k-points, 5 steps): 5.6 min on 16 vCPUs (AMD EPYC).", "r²SCAN single point, 4 runs (95 atoms): from 81 s (18 k-points) to 10 min (180 k-points) on 16 vCPUs (Intel Xeon), summing to 23 min.", "r²SCAN single point, 2 runs (8 atoms): 6 s (2,160 k-points) and 7 s (216 k-points) on 4 vCPUs.", "r²SCAN relaxation in a fixed cell, 2 runs (18 k-points): 99 s (96 atoms, 4 steps) and 5.3 min (95 atoms, 5 steps) on 16 vCPUs (Intel Xeon).", "r²SCAN single point, 3 runs (95 atoms): from 2.7 min (18 k-points, spin-polarised) to 12 min (180 k-points) on 16 vCPUs (Intel Xeon), summing to 20 min.", "Together these used 15 vCPU-hours.", "Its runs, timed or not, include those on the perfect crystal, but not any shared ones behind its element's energy.", "Besides those, the learned potential PET-OMat, relaxations with an atom of another element moved into the empty site: 13 min on 16 vCPUs (AMD EPYC), for 64 vacancies at once."]}}